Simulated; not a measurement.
{"formula": "Ca3MnBr2Cl6", "space_group": "C2/m", "property": "magnetic ground state among collinear orders", "method": {"name": "r²SCAN+U+rVV10 (U = 1.7 eV on Mn)", "program": "dft", "known_error": "On oxides and halides with a U in our tests, it told rightly whether a magnet has a net moment or is an antiferromagnet in 158 of 184, missed measured ordered moments by 0.3 μB on average, and gave an order to 10 of 11 that really have none. Its competing phases and elements may have used any of our builds. Put on one zero, their energies agreed within 0.13 meV per atom in nine of ten, but about one magnetic run in fifty ended in another state."}, "notes": ["The moments are spins alone, and a site's is that within a sphere whose radius is about 0.4 of its atom's shortest bond.", "In our tests on five chlorides and bromides, the gap in r²SCAN with a U was up to 1.5 eV too narrow."], "caution": "Some of these results are doubtful; see the notes after them.", "values": {"magnetic_order": "ferromagnetic", "kind_of_order_is_decided_in_this_method": false, "net_moment_μB_per_formula_unit": 5.0, "magnetisation_T": 0.18, "site_moments_μB": {"Mn": 4.5}, "list_of_orders": [{"order": "spins opposed in none of the Mn–Mn pairs at 6.11 Å, all at 7.86 Å and half at 7.88 Å", "energy_meV_per_magnetic_atom": -0.3}, {"order": "spins opposed in all of the Mn–Mn pairs at 6.11 Å, none at 7.86 Å and all at 7.88 Å", "energy_meV_per_magnetic_atom": -0.3}, {"order": "spins opposed in none of the Mn–Mn pairs at 6.11 Å, none at 7.86 Å and all at 7.88 Å", "energy_meV_per_magnetic_atom": -0.2}, {"order": "spins opposed in all of the Mn–Mn pairs at 6.11 Å, all at 7.86 Å and half at 7.88 Å", "energy_meV_per_magnetic_atom": -0.2}, {"order": "parallel spins", "energy_meV_per_magnetic_atom": 0}]}, "structure": {"cell": {"a": 13.657, "b": 7.864, "c": 6.107, "beta": 92.87}, "sites": [["Ca", "2a", 0, 0, 0], ["Ca", "4f", 0.25, 0.25, 0.5], ["Mn", "2d", 0, 0.5, 0.5], ["Br", "4i", 0.1809, 0, 0.7897], ["Cl", "4i", 0.3399, 0, 0.2766], ["Cl", "8j", 0.0738, 0.2603, 0.2653]], "relaxed_in": "r²SCAN+U+rVV10 (U = 1.7 eV on Mn)", "starting_structure": "a calculated one from the Alexandria database"}, "ground_state": {"method": "r²SCAN+U+rVV10", "program": "dft", "energy_above_hull_meV_per_atom": 48}, "notes_on_the_results": {"notes": ["By their coarse meshes of k-points, the list's energies can be several meV off.", "The lowest orders that were compared lie within 1 meV per magnetic atom of each other, so in this method the crystal would order only below about 10 K, if at all, unless other pairs of spins couple more strongly.", "The magnetic order is undecided, since the lowest states are too close to rank with confidence. One of them has opposed spins and no net moment, and the values are for another.", "No state is clearly lower than this one, of those found from six collinear starts. The list's distances and energies, per Mn, are from rougher runs with fewer k-points, on the structure relaxed from parallel spins. With the full k-points, and relaxed only where that promised a gain, the best other state lies 0.2 meV per Mn lower. That is so slight that parallel spins are shown by convention. In the rougher runs, an opposed order at −0.3 meV per Mn has a gap in r²SCAN+U+rVV10 that is 0.05 eV wider than parallel spins'. The list leaves out further states, from −0.1 up."]}}